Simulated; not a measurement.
{"formula": "Cu2AlBS4", "space_group": "I-4", "property": "core-level binding energy in X-ray photoemission", "of": {"line": "S 2p3/2"}, "method": {"name": "HSE06 without the valence electrons' spin–orbit coupling, with a core electron taken out of one atom in a supercell of 64 atoms, and the valence electrons relaxed (ΔSCF)", "program": "dft", "known_error": "In our tests without moments, this calculation in HSE06 missed 25 measured lines of B to Ti by 0.45 eV on average, mostly on the low side."}, "notes": ["The hole leaves the supercell charged. The DFT code adds 0.30 eV for its periodic images, with the electrons' permittivity of 6.7 to 6.9 that it gives in r²SCAN.", "Counted from the valence band's top, an energy tells as much of that top as of the atom's charge, and a spectrum that is counted from the Fermi level would lie higher.", "The energies are the calculation's own, with no measured line to set their scale. In the supercell, the DFT code's search for a lower state of the electrons was off. Satellites, vibrations and surfaces are left out.", "The remaining notes are on the crystal's structure and ground state.", "r²SCAN puts Cu's and Ag's filled d levels too high, so such a compound's gap is typically 0.6 to 1.1 eV too narrow, and can close."], "values": {"binding_energy_from_the_valence_band_top_eV": 161.55, "counted_from": "the valence band's top"}, "structure": {"cell": {"a": 5.122, "c": 9.85}, "sites": [["Cu", "2a", 0, 0, 0], ["Cu", "2c", 0, 0.5, 0.25], ["Al", "2b", 0, 0, 0.5], ["B", "2d", 0, 0.5, 0.75], ["S", "8g", 0.2192, 0.2794, 0.6362]], "relaxed_in": "r²SCAN", "starting_structure": "a calculated one, made by putting other elements into a structure from the Materials Project or the Crystallography Open Database and relaxing it with the learned potential PET-OMat"}, "ground_state": {"method": "r²SCAN", "program": "dft", "energy_above_hull_meV_per_atom": 12, "magnetic_order": "none"}, "notes_on_the_results": {"notes": ["The same calculation in plain r²SCAN gives 164.27 eV. Part of that difference is the core's own, and alike in all of the element's crystals."]}, "run_times": {"this_property": ["HSE06 single point (8 atoms, 72 k-points): 14 s on 16 vCPUs (AMD EPYC).", "r²SCAN DFPT permittivity and Born charges with their ground state (8 atoms, 128 k-points, further k-points of its own for the field's response): 15 s on 16 vCPUs (AMD EPYC).", "pydefect, image-charge correction: 2 s on 4 vCPUs (AMD EPYC).", "HSE06 ΔSCF core-level binding energy from a ground state and a spin-polarised core-hole run (64 atoms, 9 k-points): 62 min on 32 vCPUs (AMD EPYC).", "r²SCAN single point (8 atoms, 72 k-points): 5 s on 4 vCPUs (AMD EPYC).", "r²SCAN ΔSCF core-level binding energy from a ground state and a spin-polarised core-hole run (64 atoms, 9 k-points): 2.7 min on 16 vCPUs (Intel Xeon).", "Together these used 34 vCPU-hours."]}}